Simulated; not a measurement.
{"formula": "Nb12WO33", "space_group": "C2", "property": "Seebeck coefficient against doping and temperature", "of": {"carriers": "electrons"}, "method": {"name": "Boltzmann equation at a constant relaxation time, on HSE06's bands with spin–orbit coupling, as our own script fitted them to its levels and r²SCAN's", "program": "The DFT code and BoltzTraP2 26.3.1", "known_error": "In our only tests with gaps over 1 eV in r²SCAN, on three oxides and TiCoSb, whose gaps reach 2.2 eV, it fell short of all 14 measured coefficients, typically by a third. Our checks add no k-points between the lines that a note describes, so a value can occasionally be off by several times what they show, above all where many bands cross near an edge, as in a supercell."}, "notes": ["Each mass is that of one parabolic band with as many electrons and the same conductivity or Seebeck coefficient.", "The values without an axis are for grains of all orientations side by side. In so low a symmetry the axes are the conductivity's principal ones, which are found anew at each doping and temperature.", "While one sign of carrier conducts, the coefficient depends on how the relaxation time changes with energy, and not on its length. The second set of values has scattering in proportion to the density of states, which in doped crystals missed measurements by more, nearly always falling short, and sometimes had the wrong sign.", "The highest power factor is sought among the dopings of 10¹⁷ to 10²¹ per cm³ that give the coefficient the carriers' own sign, and leave the Fermi level within 0.5 eV of the gap.", "Doping only moves the Fermi level in the static crystal's bands, which is crude at 10²¹ per cm³. Phonon drag and polarons are left out, and whether the crystal can be so doped or so heated isn't calculated.", "The remaining notes are on the crystal's structure and ground state.", "The gap in r²SCAN is typically 20 to 30% too narrow, by our tests."], "values": {"net_doping_per_cm3": [1e+18, 1e+19, 1e+20, 1e+21], "seebeck_coefficient_microvolt_per_K": {"300 K": [-499, -304, -127, -17], "600 K": [-584, -387, -195, -58], "900 K": [-647, -449, -256, -105]}, "seebeck_coefficient_with_scattering_by_density_of_states_microvolt_per_K": {"300 K": [-443, -250, -100, 101], "600 K": [-544, -347, -160, 20], "900 K": [-601, -404, -209, -38]}, "seebeck_coefficient_by_axis_microvolt_per_K": {"best conducting": {"300 K": [-515, -320, -142, 8], "600 K": [-593, -395, -200, -48], "900 K": [-650, -452, -258, -104]}, "second": {"300 K": [-456, -259, -63, -117], "600 K": [-535, -338, -155, -111], "900 K": [-636, -439, -259, -113]}, "third": {"300 K": [-459, -262, -73, -82], "600 K": [-569, -372, -188, -80], "900 K": [-629, -430, -233, -106]}}, "conductivity_over_relaxation_time_1e18_per_ohm_m_s": {"300 K": [0.031, 0.31, 2.8, 10], "600 K": [0.023, 0.23, 2.1, 9.2], "900 K": [0.015, 0.15, 1.4, 8.2]}, "conductivity_over_relaxation_time_by_axis_1e18_per_ohm_m_s": {"best conducting": {"300 K": [0.069, 0.69, 6.8, 24], "600 K": [0.056, 0.56, 5.2, 23], "900 K": [0.038, 0.38, 3.6, 20]}, "second": {"300 K": [0.016, 0.15, 1.0, 5.2], "600 K": [0.0078, 0.076, 0.58, 3.6], "900 K": [0.0045, 0.044, 0.4, 2.8]}, "third": {"300 K": [0.0097, 0.093, 0.62, 1.5], "600 K": [0.0054, 0.052, 0.43, 1.4], "900 K": [0.0034, 0.034, 0.3, 1.4]}}, "fermi_level_above_the_conduction_band_bottom_eV": {"300 K": [-0.08, -0.02, 0.06, 0.23], "600 K": [-0.24, -0.11, 0.02, 0.2], "900 K": [-0.42, -0.24, -0.06, 0.17]}, "conductivity_mass_in_electron_masses": {"300 K": [0.9, 0.91, 1.0, 2.7], "600 K": [1.2, 1.2, 1.4, 3.1], "900 K": [1.8, 1.8, 2.0, 3.4]}, "seebeck_mass_in_electron_masses": {"300 K": [1.0, 1.1, 1.0, 0.56], "600 K": [1.0, 1.0, 0.99, 0.98], "900 K": [1.1, 1.1, 1.1, 1.3]}, "highest_power_factor_over_relaxation_time_1e10_W_per_m_K2_s": {"300 K": 4.7, "600 K": 7.9, "900 K": 11}, "doping_at_that_power_factor_per_cm3": {"300 K": 7e+19, "600 K": 1e+20, "900 K": 3e+20}, "seebeck_coefficient_at_that_power_factor_microvolt_per_K": {"300 K": -154, "600 K": -180, "900 K": -177}, "gap_of_these_bands_eV": 3.44}, "structure": {"cell": {"a": 22.432, "b": 3.822, "c": 17.837, "beta": 123.4}, "sites": [["Nb", "4c", 0.035, 0.0085, 0.2867], ["Nb", "4c", 0.0828, -0.0323, 0.619], ["Nb", "4c", 0.1311, 0.5122, 0.2324], ["Nb", "4c", 0.1333, 0.9962, 0.9543], ["Nb", "4c", 0.2011, 0.0061, 0.5262], ["Nb", "4c", 0.248, 0.5003, 0.1375], ["W", "2a", 0, 0.2537, 0], ["O", "2b", 0, -0.0071, 0.5], ["O", "4c", 0.0241, 0.0035, 0.6735], ["O", "4c", 0.0338, 0.5079, 0.0986], ["O", "4c", 0.0496, 0.0037, 0.8442], ["O", "4c", 0.0496, 0.5077, 0.2708], ["O", "4c", 0.072, 1.0018, 0.0137], ["O", "4c", 0.0903, 0.494, 0.6313], ["O", "4c", 0.1055, 0.0087, 0.2316], ["O", "4c", 0.1223, 0.007, 0.4038], ["O", "4c", 0.1479, 0.0019, 0.5749], ["O", "4c", 0.1494, 0.5006, 0.9908], ["O", "4c", 0.1748, -0.0022, 0.7504], ["O", "4c", 0.1793, 0.5054, 0.1763], ["O", "4c", 0.1969, 0.0029, 0.9189], ["O", "4c", 0.2067, 0.5074, 0.349], ["O", "4c", 0.2218, 0.5063, 0.5195], ["O", "4c", 0.2243, 1.0013, 0.1029]], "relaxed_in": "r²SCAN", "starting_structure": "a calculated one from the Materials Project"}, "ground_state": {"method": "r²SCAN", "program": "dft", "energy_above_hull_meV_per_atom": 0, "magnetic_order": "none"}, "notes_on_the_results": {"notes": ["The bands are r²SCAN's, corrected by a fit to HSE06's own levels at 36 k-points. Near the edges the fit misses a point that is left out of it by about 6 meV, on average.", "The bands have a gap of 3.44 eV, against a gap of 2.50 eV in r²SCAN with spin–orbit coupling.", "The sums count the calculated bands' states within 1.2 eV of the band edges, with BoltzTraP2's limit on the Fermi function's argument (fd._FD_XMAX) set to 60. For the second set, our script finds the mean squared velocity at each energy in bins of 0.005 meV, on up to eight randomly shifted k-meshes.", "BoltzTraP2 interpolated the bands from 521 k-points that symmetry leaves distinct, and misses further points near the edges by about 1 meV. The crystal's lattice planes lie up to 14.9 Å apart, so each k-point near a band edge was put on a line of 16 across the zone, at right angles to those planes. As a check, the sums were repeated with lines of half as many, and with a Fourier series that is smoother from one line to the next, each time with other random shifts. That changes the given tables of Seebeck coefficients and conductivities by 2% or less, with a coefficient's size taken as at least 86 μV/K and at most 500."]}, "run_times": {"this_property": ["r²SCAN+SOC single point with band energies, 7 runs (46 atoms, 24 k-points): from 56 s (bands at 4 k-points) to 3.0 min (bands at 43 k-points) on 16 vCPUs (AMD EPYC), summing to 12 min.", "Gaussian-process model of a hybrid's correction to the bands, 3 runs: 1 to 2 s each on 4 vCPUs (AMD EPYC), summing to 5 s.", "HSE06+SOC single point with band energies, 5 runs (46 atoms, 12 k-points, bands at 6 k-points, light settings): 23 to 29 min each on 8 vCPUs (AMD EPYC), summing to 2.2 h.", "r²SCAN+SOC single point with band energies, 11 runs (46 atoms, 24 k-points): from 3.5 min (bands at 40 k-points) to 13 min (bands at 39 k-points) on 16 vCPUs (Intel Xeon), summing to 82 min.", "BoltzTraP2, band interpolation and Boltzmann transport, 3 runs (46 atoms, 64 bands): from 47 s to 77 s (both of those: 521 irreducible k-points) on 4 vCPUs, summing to 3.0 min.", "Together these used 43 vCPU-hours."]}}